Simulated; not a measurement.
{"formula": "Ce2Pd9Sb3", "space_group": "Cmcm", "property": "a calculation that gave no result", "of": {"calculation": "a calculation of field gradients", "settings": {"element": "Sb", "spin_orbit": false}}, "method": {"name": "a calculation of field gradients, for the crystal as relaxed in r²SCAN", "program": "dft"}, "notes": ["The remaining notes are on the crystal's structure and ground state.", "r²SCAN leaves the 4f electron of trivalent Ce at the Fermi level, which can make an insulator a metal. A partly filled 4f shell has several states in r²SCAN, and a calculation can end in one that is up to 0.1 eV per atom above the lowest.", "r²SCAN can give a metal moments that are too large, or that the real one lacks, and can choose the wrong order."], "caution": "The crystal's structure or ground state is in some doubt; see the notes after the results.", "structure": {"cell": {"a": 13.893, "b": 8.086, "c": 9.356}, "sites": [["Ce", "8g", 0.1548, 0.1729, 0.25], ["Pd", "4c", 0, 0.8526, 0.25], ["Pd", "8f", 0, 0.3326, 0.0291], ["Pd", "8g", 0.0974, 0.5393, 0.25], ["Pd", "16h", 0.1709, 0.1729, 0.5865], ["Sb", "4a", 0, 0, 0], ["Sb", "8e", 0.3222, 0, 0]], "relaxed_in": "r²SCAN", "starting_structure": "a measured one from the Crystallography Open Database"}, "ground_state": {"method": "r²SCAN", "program": "dft", "energy_above_hull_meV_per_atom": 0, "magnetic_order": "ferrimagnetic", "kind_of_order_is_decided_in_this_method": false}, "notes_on_the_results": {"notes": ["It was stopped before it finished.", "The remaining notes are on the crystal's structure and ground state.", "The magnetic order is undecided, since the lowest states are too close to rank with confidence. Its opposed Ce moments are equal, as in an antiferromagnet, and it counts as ferrimagnetic only because the cell that was calculated lacks the symmetry that relates their sites in the structure that is given.", "A distortion to a lower symmetry shifts atoms by up to 0.01 Å, which is averaged out in the structure that is given."]}, "run_times": {"this_calculation": ["r²SCAN single point with electric field gradients, with its SCF unconverged (56 atoms, 120 k-points, spin-polarised): 2.3 h on 32 vCPUs (AMD EPYC).", "r²SCAN single point with electric field gradients, unfinished (56 atoms, 60 k-points, spin-polarised): 5.0 h on 16 vCPUs (Intel Xeon).", "Together these used 155 vCPU-hours."]}}